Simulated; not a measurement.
{"formula": "Ni1.5Rh0.5Si", "space_group": "Pnma", "property": "random alloy", "of": {"alloy": "(Ni1-xRhx)2Si", "x": 0.25}, "method": {"name": "r²SCAN on a special quasirandom cell of 60 atoms, at 0 K and without the entropy of mixing", "program": "Our DFT code, and icet 4.0 for the arrangement", "known_error": "We have no test on such alloys, and in our tests on eight alloys of two metals, the mixing energy missed the measured or fitted one by 17 meV per atom on average, and by 48 in Cu–Au."}, "notes": ["Neither end member was found to have moments, and the cell was calculated without spin.", "Rh is spread evenly over 2 kinds of site, though real atoms may prefer one.", "The formation energy is relative to ferromagnetic fcc Ni, fcc Rh and diamond Si."], "structure": {"cell": {"a": 5.186, "b": 3.712, "c": 7.111}, "sites": [[{"Ni": 0.75, "Rh": 0.25}, "4c", 0.0412, 0.25, 0.1959], [{"Ni": 0.75, "Rh": 0.25}, "4c", 0.1618, 0.25, 0.5615], ["Si", "4c", 0.223, 0.25, 0.8826]], "relaxed_in": "r²SCAN", "starting_structure": "one between the relaxed Ni2Si and Rh2Si, both begun in the structure of Ni2Si, which is a measured one from the Crystallography Open Database"}, "values": {"mixing_energy_meV_per_atom": -5.4, "interaction_parameter_eV_per_shared_site": -0.043, "formation_energy_eV_per_atom": -0.589, "density_g_per_cm3": 8.13, "volume_Å3_per_atom": 11.41, "volume_above_vegards_law_percent": 1.5}, "ground_state": {"method": "r²SCAN", "program": "our DFT code", "energy_above_hull_meV_per_atom": 39}, "repeats": [{"of": "a random alloy's supercell", "report": ["VASP and our DFT code each calculated the alloy's cell and its end members' again in r²SCAN, with the atoms held. The cell had fewer k-points than for its values, whose error the two codes share.", "VASP's mixing energy is 0.3 meV per atom higher, and its forces on the cell differ by up to 0.01 eV/Å."], "run_times": {"this_calculation": ["Our DFT code, r²SCAN single point (60 atoms, 60 k-points): 90 s on 16 vCPUs (AMD EPYC)."]}}], "notes_on_the_results": {"notes": ["Among measured and predicted phases the hull is of Ni3RhSi2 (Pmc2_1), and lies 44 meV per atom below the end members in this structure, from which the mixing energy is taken.", "The mixing energy takes the end members on the cell's own k-points, and would be −5.3 meV per atom with them on their usual meshes. In our tests on small cells of metals, the k-points left errors of up to 4 meV per atom in the mixing energy.", "The structure is the supercell's average, in Ni2Si's symmetry, and the atoms lie up to 0.18 Å from its sites. A learned potential took the relaxation's first steps, and DFT finished it.", "The crystal lies 39 meV per atom above another structure of this formula, one from Alexandria in space group Pmc2_1. That structure has a formation energy of −0.628 eV per atom and 11.5 Å³ per atom, and is listed with 12 atoms in its primitive cell. On its own mesh of k-points, that structure's gap is zero in r²SCAN."]}, "run_times": {"this_property": ["Our DFT code, r²SCAN single point, 5 runs (12 atoms): from 17 s (72 k-points, spin-polarised) to 49 s (700 k-points) on 4 vCPUs (Intel Xeon), summing to 2.5 min.", "Our DFT code, r²SCAN relaxation (12 atoms, 288 k-points, 6 steps): 8 s on 16 vCPUs (Intel Xeon).", "Our DFT code, r²SCAN single point with band energies (12 atoms, 336 k-points, bands at 310 k-points): 10 s on 16 vCPUs (Intel Xeon).", "The learned potential PET-MAD, first guess at the structure, which DFT may not use (12 atoms): 12 s on 4 vCPUs (AMD EPYC).", "Our DFT code, r²SCAN single point, 10 runs (12 atoms): from 9 s (210 k-points, light settings) to 25 s (210 k-points, spin-polarised, light settings) on 4 vCPUs (AMD EPYC), summing to 3.1 min.", "Our DFT code, r²SCAN single point, 4 runs: from 8 s (12 atoms, 210 k-points, spin-polarised, light settings) to 2.5 min (60 atoms, 150 k-points) on 16 vCPUs (AMD EPYC), summing to 3.8 min.", "Our DFT code, r²SCAN relaxation, 2 runs: 11 s (12 atoms, 240 k-points, 7 steps) and 2.7 min (60 atoms, 60 k-points, 5 steps) on 16 vCPUs (AMD EPYC).", "Our DFT code, r²SCAN single point with band energies (12 atoms, 280 k-points, bands at 250 k-points): 10 s on 16 vCPUs (AMD EPYC).", "The learned potential PET-MAD, relaxations of the shaken end members, with the choice of their supercell (60 atoms): 40 s on 4 vCPUs (AMD EPYC).", "icet and the learned potential PET-MAD, search for a special quasirandom structure, and its relaxation to start DFT from (60 atoms): 76 s on 4 vCPUs (AMD EPYC).", "Together these used 2.4 vCPU-hours.", "Its runs, timed or not, include those on its pure end members."]}}